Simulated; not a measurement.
{"formula": "CaSnP", "space_group": "P4/nmm", "property": "orbital make-up of the electronic states", "method": {"name": "r²SCAN+rVV10, with Löwdin's projections of the states", "program": "our DFT code", "known_error": "In our tests on 61 crystals, our DFT code and VASP agreed within 0.05 eV on a centre and 1 point on a share nine times in ten, but another choice of orbitals often changes a share by 10 to 60% of itself, and typically moves a centre by 0.1 eV, or by 0.3 for an early metal's d and 0.7 for a metal's p."}, "notes": ["Our DFT code projects the states on free atoms' orbitals, made orthogonal by Löwdin's method, and our own script averages over energy, so counts and shares are approximate.", "A shell's centre is the mean energy of the middle 80% of its filled states, over all its element's atoms, and its marks are the means around their 10% and 90% points. Its count includes its share of the bonds, so a formally empty shell has one too.", "Energies are from the Fermi level, and states are counted down to −17 eV. A shell may have gaps between its marks, so its centre is a mean and needn't be a level. Weight in a distant band can pull a mark far out, and the centre too.", "Densities of states are of both spins, and are converged to about 5%, except beside narrow peaks and in dips. Those at the Fermi level are averaged over about 0.1 eV, so beside a steep edge they take in its tail.", "The rest of the states lies in shells that aren't named, such as most elements' outer s, or in no orbital, as between the atoms. Most metals' empty p shells aren't projected on, so their neighbours' counts and shares take in part of that weight.", "The empty d shell of Ca is projected on for the shares, and not for the counts.", "The d shell of Ca is wide enough to take in part of the neighbours' states, so its weight at the Fermi level can be too high.", "These states are calculated without spin–orbit coupling, which would split Sn 5p."], "structure": {"origin_choice": 2, "cell": {"a": 4.162, "c": 8.775}, "sites": [["Ca", "2c", 0.25, 0.25, 0.1587], ["Sn", "2c", 0.25, 0.25, 0.5504], ["P", "2c", 0.25, 0.25, 0.8306]], "relaxed_in": "r²SCAN+rVV10", "starting_structure": "a calculated one, made by putting other elements into a structure from the Materials Project or the Crystallography Open Database and relaxing it with the learned potential PET-OMat"}, "values": {"filled_shells": {"Sn 5s": {"electrons_per_atom": 1.5, "centre_eV": -7.52, "lower_mark_eV": -10.9, "upper_mark_eV": -2.7}, "Sn 5p": {"electrons_per_atom": 2.6, "centre_eV": null, "lower_mark_eV": null, "upper_mark_eV": -1.1}, "P 3p": {"electrons_per_atom": 4.5, "centre_eV": -2.26, "lower_mark_eV": -4.3, "upper_mark_eV": -1.0}}, "states_at_the_fermi_level_per_eV_per_atom": 0.23, "mean_states_per_eV_per_atom_in_ranges_from_the_fermi_level": {"−1.5 to 0 eV": 0.33, "−0.3 to 0 eV": 0.22, "0 to 0.3 eV": 0.22, "0 to 1.5 eV": 0.19}, "shares_at_the_fermi_level_percent": {"Sn 5p": 45, "P 3p": 34, "Ca 3d": 11, "Sn 5s": 6, "the rest": 4}, "states_at_the_fermi_level_per_eV_per_atom_of_its_element": {"Ca 3d": 0.075, "Sn 5s": 0.042, "Sn 5p": 0.3, "P 3p": 0.23}}, "ground_state": {"method": "r²SCAN+rVV10", "program": "our DFT code", "energy_above_hull_meV_per_atom": 0, "magnetic_order": "none"}, "notes_on_the_results": {"notes": ["Part of Sn 5p lies far down, among the s bands, which pull its lower mark down to −9.0 eV, and can pull its centre too, which comes out at −3.69 eV, so neither is given as a value.", "Within 1.5 eV of the Fermi level the density of states, per eV and atom and averaged over about 0.1 eV, is highest (0.60) at the lower end of that range. Within 1.5 eV of the Fermi level it is lowest (0.13) at +0.80 eV."]}, "run_times": {"this_property": ["Our DFT code, r²SCAN+rVV10 single point with density of states, 2 runs (6 atoms, 324 k-points, 2,048-point k-mesh for the density of states): 10 s each on 16 vCPUs (AMD EPYC).", "Of these, the runs added for the analysis of the shells (methods run: r²SCAN+rVV10) used 2.7 vCPU-minutes.", "Of these, the runs added for the analysis of the Fermi level (methods run: r²SCAN+rVV10) used 2.7 vCPU-minutes.", "A calculation may also rest on runs that weren't added for it."]}}